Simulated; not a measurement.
{"formula": "Zr5In3", "space_group": "Cmmm", "property": "optical response and colour of a metal", "method": {"name": "r²SCAN", "program": "dft", "known_error": "In our tests on 21 metals, its reflectance near 633 nm missed the measured one by 4 percentage points in the median, but by 19 to 28 in copper, TiN and AuAl₂, and in an earlier test by 38 in VN."}, "notes": ["The spectrum is that of independent particles, without local fields or spin–orbit coupling. The free electrons' damping isn't calculated, but taken as 0.1 eV. The transitions between bands are smeared by 0.1 eV, and their lifetimes, which would smooth peaks and dips, are left out.", "A reflectance is a flat surface's at normal incidence, and the colour is that of its mirror reflection in daylight. They and ε are means over polarisations. The film is free-standing and has that mean ε, and the sunlight is AM1.5G. The sphere is far smaller than the wavelength, and a value for a range is a mean over photon energy. The dip is the lowest clear local minimum from 390 to 750 nm, and its place is only rough.", "The lowest plasmon is taken as the first energy at which ε₁ rises through zero with an ε₂ under 2, or under 5 if that zero is sharp. The strongest peak of energy loss can lie far higher. Over 8 eV ε₁ often grazes zero, so the plasmon can be many eV wide, and another zero could have counted. Its energy hasn't been tested against measurement."], "caution": "The crystal's structure or ground state is in some doubt; see the notes after the results.", "values": {"unscreened_plasma_energy_of_free_electrons_eV": 2.82, "polarisation_of_plasmon_and_onset": "none, as they are those of the mean ε", "lowest_plasmon_eV": 14.55, "interband_onset_eV": null, "reflectance_percent": {"450 nm": 50, "550 nm": 53, "633 nm": 51, "650 nm": 52}, "permittivity_at_633_nm": {"ε1": 0.88, "ε2": 18}, "dip_in_reflectance": {"wavelength_nm": 620, "reflectance_percent": 51}, "interband_ε2": {"0.5 eV": 94, "0.75 eV": 57, "1 eV": 40, "1.25 eV": 31, "1.5 eV": 27, "2 eV": 18, "3 eV": 14, "5 eV": 8.3}, "colour_CIELAB": {"L*": 78, "a*": -3, "b*": 2, "C*": 4}, "sunlight_absorbed_by_an_opaque_piece_percent": 41, "daylight_through_a_10_nm_film_percent": 23, "width_of_hyperbolic_range_eV": 0.0, "absorption_of_a_small_sphere_in_water_um2_per_um3": {"400 to 700 nm": 16, "700 to 1350 nm": 5.1}, "mean_interband_ε2_from_800_to_2500_nm": 45}, "structure": {"cell": {"a": 8.919, "b": 8.935, "c": 4.471}, "sites": [["Zr", "2a", 0, 0, 0], ["Zr", "4e", 0.25, 0.25, 0], ["Zr", "4j", 0, 0.2407, 0.5], ["In", "2b", 0.5, 0, 0], ["In", "4h", 0.2497, 0, 0.5]], "relaxed_in": "r²SCAN", "starting_structure": "a calculated one from the Alexandria database"}, "ground_state": {"method": "r²SCAN", "program": "dft", "energy_above_hull_meV_per_atom": 58, "magnetic_order": "none"}, "notes_on_the_results": {"notes": ["The mean ε₁ first rises through zero at 1.91 eV, but with an ε₂ of 18 that is too damped to count as a plasmon. The lowest zero that is sharp, or has little loss, is the plasmon at 14.55 eV.", "The mean ε₂ of the transitions between bands is already over 1 at 0.3 eV, the lowest energy that is looked at, so no onset is given. A clear window, in which it stays under 1 just above the plasmon, is looked for only where the plasmon lies under 5 eV.", "At 633 nm, by axis, ε is −1.3 + 17i along a, 2.9 + 18i along b and 0.99 + 19i along c. Depending on the polarisation, it reflects 52% along a, 49% along b and 52% along c, a contrast of 3 points.", "The absorption of a small sphere of it in water has no strong, clear peak between 0.5 and 5 eV, but rises to 61 μm² per μm³ by 5 eV. The sphere's plasmon needs ε₁ near −3.5 and a small ε₂.", "From 2.81 eV to 3.17 eV, ε₁ is negative for one polarisation and positive for another, and that is the widest of several such stretches. But to count as hyperbolic it has to be larger in size than ε₂ in both, and no such range is 0.05 eV wide. Within that stretch it comes nearest at 2.93 eV, where ε is −1.2 + 13i along a, −0.76 + 13i along b and 1.3 + 14i along c.", "The remaining notes are on the crystal's structure and ground state.", "The crystal lies 58 meV per atom above another structure of this formula, one built by analogy with a form of Zr₅Al₃, in space group I4/mcm."]}, "run_times": {"this_property": ["r²SCAN single point with independent-particle optics (8 atoms, 320 k-points, 80-point k-mesh for the optics, 127 bands, k·p interpolation between the k-points): 58 s on 4 vCPUs (AMD EPYC)."]}}